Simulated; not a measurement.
{"material": "amorphous SiO₂/largely crystalline HfO₂ with an oxide layer of 75% P and 25% Ta", "family": "dipole layers between amorphous silica and largely crystalline hafnia", "design": {"dopant": "Ta", "codopant": "P", "share": 75}, "added_cations_1e14_per_cm2": {"P": 5.44, "Ta": 1.81}, "method": "Learned potentials made this structure. NEP89 quenched the two films, and PET-MAD relaxed them, and then, with every mass set to 25 u, melted the middle of the stack at 5000 K, held it at 3200 K for 4.5 ps, cooled it to 1400 K in 9 ps and then to 100 K, and relaxed it. r²SCAN at 500 eV (PAW, Γ point, dipole correction) then relaxed it for up to 12 steps, towards 0.12 eV/Å. Atoms tagged 0 stayed where the potentials put them, and those tagged 2 moved as one body. The undoped stacks' and crystalline oxides' values were calculated beforehand in the DFT code, with the same PAW files. A threshold shift is the vacuum step of a blank, which is the same stack with a layer of HfO₂, less this stack's. In trials with P alone, no chain of bonds joined the silica to the hafnia in 3 of 16 cells. The shift of such a cell is that of two separate faces with the oxide between them, and not of a bonded gate stack.", "check_against_measurements": "This method missed its check: for six elements, differences between mean shifts were 0.32 V off, where 0.25 was allowed and predicting no change gives 0.44. That supports a large change's direction, and not its size. The other quantities are unchecked.", "limits": "There is no silicon channel, gate metal or fixed charge, and the layer was put at the interface by hand. The potentials have no explicit long-range electrostatics. PET-MAD's energies favour large dipoles more than r²SCAN's do, so it probably exaggerates differences between layers. The slab's free faces can set its gap. The melt's height is fixed by an assumed volume for each oxide, which the added thickness mostly repeats.", "note": "This is one small glass. Its step scatters from glass to glass by 0.6 to 1.2 V, depending on the layer, so only the mean of many is a prediction. A state's shares are as the DFT code divides it among the atoms, and another division would give other shares.", "zero_of_the_shifts": "The blank only adds HfO₂ to HfO₂, which should shift nothing, yet its vacuum step lies 0.26 ± 0.05 V from that of the stack with no layer, for an unknown cause. So the zero of these shifts is unsure by about that much, and those from the blank were mostly more negative than the measured ones.", "r2SCAN": {"vacuum_step_hafnia_less_silica_eV": 0.357, "slab_gap_eV": 2.683, "highest_filled_state_shares": {"Si": 0.0, "O": 0.96, "Hf": 0.04, "P": 0.0, "Ta": 0.0}, "lowest_empty_state_shares": {"Si": 0.03, "O": 0.37, "Hf": 0.0, "P": 0.02, "Ta": 0.58}, "threshold_shift_V": -1.319, "largest_force_left_eV_per_angstrom": 0.077, "dopants": {"P": {"effective_coordination_number": 3.87, "oxygen_bond_angstrom": 1.537, "share_of_its_oxygens_on_Si": 0.12, "share_of_its_oxygens_on_Hf": 0.5}, "Ta": {"effective_coordination_number": 5.02, "oxygen_bond_angstrom": 1.945, "share_of_its_oxygens_on_Si": 0.09, "share_of_its_oxygens_on_Hf": 0.27}}, "Si_O_Si_bridges": 46, "oxygens_on_one_Si": 4, "O_O_bonds": 0}, "structure_from_the_learned_potentials": {"cell_angstrom": [10.5, 10.5, 30.0], "elements": "Si O Si O O Si Si O Si O O O O Si O Si O O O O Si O Si O O Si Si Si O O O O Si O O Si O O O Si O O O Si O Si O O O O O O O Si Si O O O O O O O Si Si Si O Si O O Si O O Hf Hf Hf Hf Hf O O O Hf Hf O Hf Hf O O O O O O Hf O O O O O O Hf Hf O Hf O O O O O O Hf O O O Hf O Hf O Hf Hf O O O O O Hf O Hf O O O O O Hf Hf O Hf Hf O O O O O O O O O P O O O O O O P P O O Ta P O O O P O O O O P O O O Ta O", "tags": "1111001010010000000001011110000101010010101000101011001100011111111100112221222221112211211212121111121211121212221211212212121212211221211121221111111111111111111111111111", "positions_angstrom": [[7.11, 4.776, 9.065], [5.116, 2.215, 11.798], [1.095, 1.811, 11.177], [6.395, 1.923, 15.12], [0.617, 8.298, 5.705], [5.634, 7.336, 8.385], [5.519, 3.751, 11.399], [6.863, 6.361, 8.835], [10.478, 9.784, 12.018], [8.092, 10.269, 7.781], [0.619, 5.64, 5.84], [5.007, 8.112, 9.648], [3.835, 1.949, 5.214], [0.667, 4.243, 6.67], [4.625, 6.351, 7.559], [8.202, 0.136, 6.186], [4.425, 3.103, 7.456], [7.179, 9.641, 5.374], [0.771, 4.534, 8.269], [8.822, 2.155, 8.415], [4.677, 1.736, 8.294], [5.909, 3.947, 9.807], [8.435, 2.931, 7.048], [2.643, 9.248, 9.414], [6.865, 4.034, 12.272], [3.136, 5.885, 11.355], [3.932, 1.268, 11.234], [1.352, 7.004, 6.3], [7.817, 1.752, 6.063], [5.42, 7.312, 5.213], [9.778, 3.491, 6.348], [0.34, 9.281, 10.501], [3.579, 0.453, 5.857], [6.357, 9.204, 11.868], [2.006, 3.444, 6.238], [3.76, 8.744, 10.424], [9.753, 10.49, 5.706], [1.272, 7.04, 7.934], [3.462, 7.552, 11.538], [5.799, 8.831, 5.779], [4.067, 10.074, 11.42], [2.869, 7.014, 5.752], [2.541, 1.677, 11.903], [7.788, 0.97, 8.829], [6.238, 1.427, 8.618], [0.658, 9.84, 6.202], [8.234, 4.879, 10.26], [2.009, 0.063, 5.648], [0.238, 5.934, 10.313], [0.725, 9.852, 7.811], [7.875, 0.47, 10.389], [8.941, 9.375, 12.247], [3.978, 0.544, 7.435], [3.627, 3.347, 6.06], [0.466, 4.887, 11.557], [1.204, 1.089, 9.709], [5.976, 8.555, 7.372], [4.214, 4.76, 5.461], [7.401, 4.099, 7.571], [1.839, 5.454, 12.243], [7.394, 0.823, 13.039], [3.873, 1.654, 9.68], [8.097, 5.023, 11.885], [1.257, 5.865, 9.055], [7.624, 10.211, 11.822], [4.327, 4.83, 11.622], [1.198, 10.007, 9.327], [9.608, 4.851, 12.446], [4.566, 9.791, 5.296], [4.319, 6.324, 5.956], [0.691, 3.357, 11.05], [2.73, 5.791, 9.766], [6.909, 4.425, 23.255], [9.496, 2.672, 24.354], [4.246, 9.674, 24.347], [3.357, 1.178, 18.339], [9.498, 9.672, 24.351], [8.35, 0.926, 24.779], [5.5, 6.173, 22.771], [2.778, 6.174, 22.966], [1.662, 4.425, 23.258], [3.01, 4.269, 19.503], [3.571, 6.189, 19.264], [5.932, 2.796, 20.643], [9.496, 6.171, 24.353], [5.54, 4.428, 24.73], [1.815, 7.874, 21.15], [1.426, 4.476, 20.828], [0.29, 7.927, 24.72], [0.588, 6.94, 18.597], [2.054, 2.402, 19.156], [1.663, 7.926, 23.25], [8.35, 1.979, 17.046], [8.348, 4.425, 24.782], [6.049, 0.087, 17.817], [0.289, 4.42, 24.728], [6.746, 8.031, 21.15], [6.56, 0.873, 21.082], [0.963, 8.561, 17.539], [7.836, 9.412, 17.22], [1.555, 0.95, 21.185], [6.912, 7.92, 23.252], [9.374, 5.124, 20.348], [2.775, 2.677, 22.97], [4.946, 2.31, 18.915], [4.11, 2.073, 16.569], [7.606, 6.429, 12.635], [0.251, 2.667, 22.772], [0.327, 2.484, 20.553], [8.03, 6.171, 22.96], [6.837, 5.925, 18.94], [5.497, 2.683, 22.77], [6.913, 0.925, 23.252], [2.775, 9.676, 22.958], [0.376, 6.409, 20.474], [5.539, 0.926, 24.719], [2.134, 9.706, 20.416], [9.209, 9.707, 20.776], [8.349, 7.918, 24.779], [5.618, 3.999, 16.8], [8.025, 2.677, 22.965], [3.099, 7.929, 24.777], [7.571, 7.48, 16.902], [4.246, 2.676, 24.356], [9.311, 7.624, 20.949], [1.66, 0.925, 23.252], [7.819, 9.556, 19.312], [3.099, 0.923, 24.778], [4.911, 8.231, 18.997], [0.248, 9.676, 22.766], [5.54, 7.925, 24.723], [5.889, 9.619, 20.182], [6.244, 1.965, 17.262], [3.099, 4.428, 24.787], [4.248, 6.176, 24.356], [7.759, 6.19, 20.67], [5.498, 9.671, 22.763], [3.995, 0.047, 20.034], [6.939, 4.42, 21.217], [9.4, 1.194, 20.828], [0.255, 6.17, 22.773], [9.727, 9.41, 17.124], [0.289, 0.92, 24.726], [8.022, 9.672, 22.97], [6.628, 8.132, 14.277], [1.818, 9.312, 14.455], [3.263, 8.749, 13.988], [6.868, 5.686, 14.956], [3.184, 4.206, 17.438], [7.348, 2.924, 18.956], [2.951, 7.786, 17.44], [0.066, 0.914, 12.048], [6.614, 6.647, 13.837], [4.083, 7.196, 18.219], [9.944, 3.028, 18.735], [4.262, 3.841, 20.83], [4.998, 8.721, 13.21], [4.088, 3.689, 16.315], [0.974, 9.092, 13.093], [8.372, 4.475, 17.294], [2.195, 10.056, 18.316], [6.735, 0.626, 14.452], [1.918, 0.212, 14.874], [5.006, 6.514, 17.167], [1.252, 8.326, 15.468], [5.177, 6.713, 13.226], [8.612, 3.128, 18.041], [0.268, 9.498, 19.659], [7.608, 10.278, 15.353], [3.823, 4.095, 14.94], [6.82, 5.785, 17.113], [5.393, 10.36, 14.137]]}, "structure_after_r2SCAN": {"cell_angstrom": [10.5, 10.5, 30.0], "elements": "Si O Si O O Si Si O Si O O O O Si O Si O O O O Si O Si O O Si Si Si O O O O Si O O Si O O O Si O O O Si O Si O O O O O O O Si Si O O O O O O O Si Si Si O Si O O Si O O Hf Hf Hf Hf Hf O O O Hf Hf O Hf Hf O O O O O O Hf O O O O O O Hf Hf O Hf O O O O O O Hf O O O Hf O Hf O Hf Hf O O O O O Hf O Hf O O O O O Hf Hf O Hf Hf O O O O O O O O O P O O O O O O P P O O Ta P O O O P O O O O P O O O Ta O", "tags": "1111001010010000000001011110000101010010101000101011001100011111111100112221222221112211211212121111121211121212221211212212121212211221211121221111111111111111111111111111", "positions_angstrom": [[7.113, 4.775, 9.059], [5.123, 2.299, 11.811], [1.125, 1.865, 11.129], [6.846, 2.285, 14.943], [0.617, 8.298, 5.705], [5.634, 7.336, 8.385], [5.533, 3.842, 11.43], [6.863, 6.361, 8.835], [10.577, 9.844, 11.992], [8.092, 10.269, 7.781], [0.619, 5.64, 5.84], [5.017, 8.109, 9.661], [3.835, 1.949, 5.214], [0.667, 4.243, 6.67], [4.625, 6.351, 7.559], [8.202, 0.136, 6.186], [4.425, 3.103, 7.456], [7.179, 9.641, 5.374], [0.771, 4.534, 8.269], [8.822, 2.155, 8.415], [4.677, 1.736, 8.294], [5.909, 3.977, 9.822], [8.435, 2.931, 7.048], [2.705, 9.328, 9.399], [6.89, 4.16, 12.263], [3.122, 5.919, 11.338], [3.966, 1.32, 11.237], [1.352, 7.004, 6.3], [7.817, 1.752, 6.063], [5.42, 7.312, 5.213], [9.778, 3.491, 6.348], [0.392, 9.321, 10.475], [3.579, 0.453, 5.857], [6.446, 9.499, 11.773], [2.006, 3.444, 6.238], [3.77, 8.764, 10.443], [9.753, 10.49, 5.706], [1.272, 7.04, 7.934], [3.348, 7.563, 11.464], [5.799, 8.831, 5.779], [4.12, 10.121, 11.419], [2.869, 7.014, 5.752], [2.562, 1.728, 11.868], [7.788, 0.97, 8.829], [6.238, 1.427, 8.618], [0.658, 9.84, 6.202], [8.284, 4.846, 10.198], [2.009, 0.063, 5.648], [0.249, 5.975, 10.31], [0.725, 9.852, 7.811], [8.054, 0.524, 10.342], [9.044, 9.43, 12.257], [3.978, 0.544, 7.435], [3.627, 3.347, 6.06], [0.479, 4.913, 11.548], [1.237, 1.138, 9.661], [5.976, 8.555, 7.372], [4.214, 4.76, 5.461], [7.401, 4.099, 7.571], [1.847, 5.454, 12.242], [7.637, 1.091, 12.866], [3.896, 1.683, 9.681], [8.14, 5.089, 11.81], [1.263, 5.86, 9.054], [7.808, 10.357, 11.789], [4.375, 4.953, 11.642], [1.244, 10.05, 9.309], [9.619, 4.867, 12.424], [4.566, 9.791, 5.296], [4.319, 6.324, 5.956], [0.714, 3.403, 10.995], [2.729, 5.716, 9.75], [7.371, 5.099, 23.049], [9.958, 3.345, 24.148], [4.708, 10.348, 24.14], [3.817, 1.878, 18.224], [9.961, 10.345, 24.145], [8.812, 1.599, 24.573], [5.962, 6.846, 22.564], [3.24, 6.848, 22.76], [2.124, 5.098, 23.052], [3.422, 5.135, 19.272], [4.174, 6.975, 18.926], [6.46, 3.433, 20.426], [9.958, 6.844, 24.147], [6.002, 5.101, 24.524], [2.298, 8.514, 20.973], [1.878, 5.203, 20.673], [0.752, 8.6, 24.514], [1.229, 7.559, 18.453], [2.588, 3.172, 19.022], [2.125, 8.599, 23.044], [8.896, 2.659, 16.8], [8.81, 5.098, 24.576], [6.74, 0.636, 17.46], [0.751, 5.094, 24.521], [7.142, 8.673, 20.934], [7.091, 1.51, 20.884], [1.507, 9.19, 17.404], [8.4, 9.903, 17.059], [2.059, 1.62, 20.973], [7.374, 8.593, 23.045], [9.792, 5.85, 20.031], [3.238, 3.35, 22.764], [5.597, 2.654, 18.751], [4.581, 2.656, 16.433], [7.71, 6.603, 12.343], [0.713, 3.34, 22.566], [0.852, 3.169, 20.353], [8.492, 6.844, 22.754], [7.225, 6.515, 18.722], [5.959, 3.356, 22.564], [7.375, 1.598, 23.046], [3.237, 10.349, 22.752], [0.779, 7.111, 20.329], [6.001, 1.6, 24.512], [2.62, 10.349, 20.275], [9.716, 10.395, 20.608], [8.812, 8.591, 24.573], [6.123, 4.546, 16.649], [8.487, 3.35, 22.759], [3.561, 8.602, 24.571], [8.205, 7.965, 16.664], [4.708, 3.35, 24.15], [9.719, 8.302, 20.804], [2.122, 1.598, 23.046], [8.36, 10.149, 19.133], [3.561, 1.597, 24.571], [5.642, 8.927, 18.56], [0.71, 10.349, 22.56], [6.002, 8.599, 24.517], [6.406, 10.265, 19.963], [6.814, 2.528, 17.079], [3.561, 5.102, 24.581], [4.71, 6.849, 24.15], [8.164, 6.855, 20.451], [5.96, 10.344, 22.557], [4.487, 0.571, 19.836], [7.422, 5.074, 21.01], [9.928, 1.876, 20.589], [0.717, 6.844, 22.567], [10.28, 10.05, 16.967], [0.752, 1.593, 24.52], [8.484, 10.346, 22.763], [7.037, 8.426, 14.08], [2.029, 9.548, 14.329], [3.501, 9.05, 13.889], [7.29, 6.023, 14.757], [3.711, 4.833, 17.256], [7.91, 3.549, 18.761], [3.563, 8.611, 17.132], [0.094, 0.974, 11.995], [6.9, 6.944, 13.654], [4.703, 7.944, 17.854], [10.493, 3.683, 18.514], [4.787, 4.511, 20.371], [5.283, 9.062, 13.26], [4.607, 4.257, 16.153], [1.174, 9.218, 12.998], [8.913, 5.125, 17.105], [2.639, 10.78, 18.165], [7.146, 0.95, 14.353], [2.068, 0.473, 14.671], [5.537, 7.182, 16.776], [1.532, 8.582, 15.381], [5.409, 7.063, 13.187], [9.156, 3.774, 17.83], [0.765, 10.081, 19.503], [8.148, 10.628, 15.114], [4.349, 4.623, 14.765], [7.334, 6.351, 16.907], [5.775, 10.647, 14.194]]}, "run_times": ["melt and quench of 2 cells with the learned potential PET-MAD, 64 runs (172 atoms): 2,113 to 5,304 s each on 4 vCPUs (AMD EPYC, Intel Xeon).", "r²SCAN relaxation, 128 runs (172 atoms): 117 to 1,075 s each on 16 vCPUs (AMD EPYC, Intel Xeon).", "HSE06 single point, 4 runs (172 atoms): 440 to 732 s each on 16 vCPUs (AMD EPYC, Intel Xeon)."]}